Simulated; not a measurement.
{"formula": "PbSn3Br8", "space_group": "R-3m", "property": "Bader charges", "method": {"name": "r²SCAN+rVV10, with Bader's analysis of the density", "program": "our DFT code", "known_error": "In our tests on over 100 crystals, our DFT code's and VASP's mean charges of an element differed by 0.01 e in the median, and by about 0.3 e at most, in perchlorates, where our DFT code's match a calculation with all the electrons."}, "notes": ["A Bader charge is not an oxidation state: in a salt it's usually smaller, and in an alloy it also counts how the atoms share the space.", "Our own script averages the atoms' charges, and gives any maximum of the density on a bond between two like atoms of a non-metal or metalloid to those atoms.", "The values leave out spin–orbit coupling.", "The remaining notes are on the crystal's structure and ground state.", "Without spin–orbit coupling, the gap in r²SCAN+rVV10 of a halide of Tl or Pb is typically about 10% too narrow.", "With spin–orbit coupling a gap in r²SCAN+rVV10 is usually too narrow, so it needn't be nearer the real one than the gap without."], "structure": {"cell": {"a": 8.688, "c": 18.84}, "sites": [["Pb", "3a", 0, 0, 0], ["Sn", "9e", 0.5, 0, 0], ["Br", "6c", 0, 0, 0.2457], ["Br", "18h", 0.1645, 0.8355, 0.5786]], "relaxed_in": "r²SCAN+rVV10", "starting_structure": "a calculated one from the Alexandria database"}, "values": {"mean_charges_e": {"Pb": 1.19, "Sn": 1.19, "Br": -0.59}, "mean_basin_volumes_Å3": {"Pb": 25.1, "Sn": 23.6, "Br": 38.7}}, "ground_state": {"method": "r²SCAN+rVV10", "program": "our DFT code", "energy_above_hull_meV_per_atom": 50, "magnetic_order": "none"}, "run_times": {"this_property": ["Our DFT code, r²SCAN+rVV10 single point with Bader charges (12 atoms, 98 k-points): 40 s on 4 vCPUs (Intel Xeon)."]}}